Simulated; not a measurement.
{"formula": "RaCoO3", "space_group": "P6_3/mmc", "property": "magnetic ground state among collinear orders", "method": {"name": "r²SCAN+U (U = 2.3 eV on Co)", "program": "dft", "known_error": "On oxides and halides with a U in our tests, it told rightly whether a magnet has a net moment or is an antiferromagnet in 158 of 184, missed measured ordered moments by 0.3 μB on average, and gave an order to 10 of 11 that really have none."}, "notes": ["The moments are spins alone, and a site's is that within a sphere whose radius is about 0.4 of its atom's shortest bond.", "The values with spin–orbit coupling rest on a further run, with no atom moved and the spins started along c. All the others leave it out.", "One compound that might be among its lowest competing phases, Ra₈Co₇O₂₁ (structure by analogy, space group Fdd2, with 72 atoms in its primitive cell), went uncalculated, so the energy above the hull may be too low.", "Nearly all the compounds of Ra from which the hull is built are copies of like elements' compounds, so a missing competing phase is likelier than usual.", "In our tests on oxides, the gap in r²SCAN with a U missed measured ones by 0.5 eV on average, and was about as often too wide as too narrow."], "caution": "Some of these results are doubtful; see the notes after them.", "structure": {"cell": {"a": 5.816, "c": 4.787}, "sites": [["Ra", "2c", "1/3", "2/3", 0.25], ["Co", "2a", 0, 0, 0], ["O", "6h", 0.856, 0.712, 0.25]], "relaxed_in": "r²SCAN+U (U = 2.3 eV on Co)", "starting_structure": "a guess, made by putting other elements into another crystal's structure, with its cell estimated from like compounds, by learned potentials and a fit to DFT's volumes"}, "values": {"magnetic_order": "antiferromagnetic", "kind_of_order_is_decided_in_this_method": false, "net_moment_μB_per_formula_unit": 0.0, "site_moments_μB": {"Co": [0.98, -0.98], "O": [0.04, -0.04, 0.0]}, "with_spin_orbit": {"sizes_of_spin_moments_μB": {"Co": 0.98}}, "without_it_on_the_same_k_points": {"sizes_of_spin_moments_μB": {"Co": 0.98}}, "list_of_orders": [{"order": "the ground state's order (spins opposed in none of the Co–Co pairs at 2.39 Å and 2/3 at 5.82 Å)", "energy_meV_per_magnetic_atom": -0.4}, {"order": "parallel spins", "energy_meV_per_magnetic_atom": 0}, {"order": "spins opposed in half of the Co–Co pairs at 2.39 Å and 2/3 at 5.82 Å", "energy_meV_per_magnetic_atom": 19.0}, {"order": "spins opposed in half of the Co–Co pairs at 2.39 Å and none at 5.82 Å", "energy_meV_per_magnetic_atom": 19.2}, {"order": "spins opposed in all of the Co–Co pairs at 2.39 Å and 2/3 at 5.82 Å", "energy_meV_per_magnetic_atom": 28}]}, "ground_state": {"method": "r²SCAN+U", "program": "dft", "energy_above_hull_meV_per_atom": 0}, "notes_on_the_results": {"notes": ["By their coarse meshes of k-points, the list's energies can be several meV off.", "The magnetic order is undecided, since the lowest states are too close to rank with confidence. One of them has a net moment of 1.0 μB per formula unit, and the values are for another. Spins are parallel out to 4.79 Å, and opposed in 2/3 of the Co–Co pairs at 5.82 Å and in 2/3 at 6.29 Å. The spins form alternating (010) layers, 5.0 Å apart. In the usual hexagonal axes of the undistorted crystal, they are (100) layers.", "This is the lowest state found from 12 collinear starts. The list's distances and energies, per Co, are from rougher runs with fewer k-points, on the structure relaxed from parallel spins. With the full k-points, and relaxed only where that promised a gain, this state lies 0.4 meV per Co below parallel spins. Relaxing this order promised next to no gain, so its structure is the one to which the parallel start relaxed. The gap depends on the order: in r²SCAN+U and on the same k-points, another state, with a net moment of 1.0 μB per formula unit, has a gap that is 0.07 eV narrower. The list leaves out further states, from +29 up.", "The electrons with a U may settle in several states, and this is the lowest that a search found in this cell. The orbitals with a U have less symmetry than the starting structure, and the atoms were free to follow. A run that starts from free atoms' orbitals, with high parallel spins, ends instead in a metal with moments of 2.4 μB. Before DFT's relaxation, which may have begun from a structure that a learned potential had relaxed, that lies 208 meV per atom above the lowest state that a search of the orbitals finds."]}}